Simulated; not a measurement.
{"formula": "Li2SnTeO6", "space_group": "Pnn2", "property": "dielectric response", "method": {"name": "r²SCAN perturbation theory, at 0 K", "program": "dft", "known_error": "In our tests against measurements, in r²SCAN, electronic permittivities of main-group and closed-shell compounds were typically 4% too high (65 crystals), and static ones under 20 were 4% off (85, mostly measured at room temperature)."}, "notes": ["The indices and the reflectance, at normal incidence, hold well below the gap and above the vibrations, and the polarisability is by Clausius and Mossotti's relation. A single permittivity is a mean over directions, and the single index and the reflectance follow from the mean electronic permittivity. The principal indices are listed lowest first, and the birefringence is their spread.", "Tensors have x along a and y in the plane of a and b, and a Born tensor is that of the atom at its site's listed position, with a row for each direction of the field. An element's sites are numbered in the structure's order.", "The listed frequencies are harmonic, at Γ and transverse, with each degenerate set given once. Stability away from Γ wasn't calculated.", "The static permittivity is for a cell that keeps its shape, so it leaves out any part from a piezoelectric strain.", "The values leave out spin–orbit coupling.", "The remaining notes are on the crystal's structure and ground state.", "The gap in r²SCAN is typically 20 to 30% too narrow, by our tests."], "caution": "The crystal's structure or ground state is in some doubt; see the notes after the results.", "structure": {"cell": {"a": 4.915, "b": 5.208, "c": 8.541}, "sites": [["Li", "2a", 0, 0, 0], ["Li", "2b", 0, 0.5, 0.3814], ["Sn", "2a", 0, 0, 0.5929], ["Te", "2b", 0, 0.5, 0.7837], ["O", "4c", 0.208, 0.1886, 0.7765], ["O", "4c", 0.2069, 0.6615, 0.6152], ["O", "4c", 0.266, 0.1601, 0.4362]], "relaxed_in": "r²SCAN", "starting_structure": "a measured one from the Crystallography Open Database"}, "values": {"static_permittivity": 13.0, "electronic_permittivity": 3.52, "ionic_permittivity": 9.53, "refractive_index": 1.88, "principal_refractive_indices": [1.798, 1.906, 1.921], "birefringence": 0.123, "reflectance_below_the_gap": 0.093, "electronic_polarisability_Å3_per_formula_unit": 11.9, "static_permittivity_tensor": [[12.7, 0, 0], [0, 13.4, 0], [0, 0, 13.0]], "electronic_permittivity_tensor": [[3.23, 0, 0], [0, 3.69, 0], [0, 0, 3.63]], "born_charges_e": [{"site": "Li1", "mean": 1.14, "tensor": [[1.12, 0.04, 0], [-0.01, 1.18, 0], [0, 0, 1.12]]}, {"site": "Li2", "mean": 1.19, "tensor": [[1.22, -0.02, 0], [0.05, 1.24, 0], [0, 0, 1.1]]}, {"site": "Sn", "mean": 4.1, "tensor": [[3.51, 0.45, 0], [-0.01, 4.4, 0], [0, 0, 4.39]]}, {"site": "Te", "mean": 4.96, "tensor": [[4.36, 0.49, 0], [0.03, 5.25, 0], [0, 0, 5.29]]}, {"site": "O1", "mean": -1.87, "tensor": [[-1.52, 0.23, -0.17], [0.19, -2.28, -0.31], [-0.13, -0.32, -1.79]]}, {"site": "O2", "mean": -1.85, "tensor": [[-1.48, 0.07, 0.24], [-0.02, -2.13, 0.47], [0.24, 0.4, -1.93]]}, {"site": "O3", "mean": -1.98, "tensor": [[-2.11, 0.11, 0.94], [0.05, -1.62, -0.08], [0.91, -0.13, -2.22]]}], "infrared_active_frequencies_cm-1": [79, 90, 134, 150, 153, 169, 186, 203, 216, 222, 250, 256, 260, 261, 278, 292, 296, 306, 306, 329, 352, 382, 387, 390, 436, 437, 454, 489, 491, 494, 499, 528, 576, 576, 580, 609, 610, 611, 660, 671, 672, 699, 703, 731], "permittivity_that_each_adds": [0.13, 0.91, 0.62, 0.76, 0.15, 0.02, 0.02, 0.38, 0.43, 0.05, 1.75, 0.25, 1.19, 0.01, 0.16, 0.03, 0.01, 0.02, 0.1, 0.29, 0.02, 0.1, 0.03, 0.0, 0.08, 0.41, 0.07, 0.18, 0.02, 0.06, 0.06, 0.03, 0.2, 0.3, 0.13, 0.24, 0.05, 0.0, 0.01, 0.1, 0.08, 0.01, 0.02, 0.05], "other_optical_frequencies_cm-1": [179, 189, 255, 263, 327, 353, 405, 452, 517, 616, 646, 696, 776], "highest_polar_longitudinal_frequency_cm-1": 785}, "ground_state": {"method": "r²SCAN", "program": "dft", "energy_above_hull_meV_per_atom": 0, "magnetic_order": "none"}, "notes_on_the_results": {"notes": ["Of the 9.53 that the ions add to the mean permittivity, 1.75 comes from the vibration at 250 cm⁻¹ (kinetic energy 50% Li and 49% O), 1.19 from that at 260 cm⁻¹ (56% Li and 34% O) and 0.91 from that at 90 cm⁻¹ (33% Sn, 29% O and 29% Te). The lowest vibration that adds 0.1 or more is at 79 cm⁻¹ (46% O, 28% Sn and 24% Te), and adds 0.13. The polar vibrations' mean frequency, weighted by what each adds and taken over inverse squares, is 180 cm⁻¹.", "The lowest optical vibration's kinetic energy is 46% O, 28% Sn and 24% Te, and the highest one's 91% O.", "The remaining notes are on the crystal's structure and ground state.", "The crystal's relaxation moved far from the starting structure."]}, "run_times": {"this_property": ["r²SCAN DFPT Γ-point phonons, permittivity and Born charges with their ground state (20 atoms, 48 k-points, further k-points of its own for the field's response): 7 s on one H100 GPU."]}}